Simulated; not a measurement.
{"formula": "Ce2AcCuN4", "space_group": "Cmcm", "property": "effective masses", "method": {"name": "r²SCAN without spin–orbit coupling or phonons, as the bare bands' conductivity masses, averaged over each edge's carriers at 300 K", "program": "The DFT code and BoltzTraP2 26.3.1"}, "notes": ["A carrier's mass is the harmonic mean over directions.", "The distance to the next band is the least at one k-point, among the states within 0.1 eV of the edge.", "Spin–orbit coupling on its heavy atoms can change the masses markedly.", "Coordinates of k are in the reciprocal axes of the conventional cell.", "The remaining notes are on the crystal's structure and ground state.", "The gap in r²SCAN is typically 20 to 30% too narrow, by our tests."], "caution": "Some of these results are doubtful; see the notes after them.", "values": {"electron_mass_mₑ": 9.6, "electron_masses_by_direction_mₑ": {"along a": 6.4, "along b": 12, "along c": 14}, "electron_density_of_states_mass_mₑ": 9.3, "effective_density_of_conduction_states_at_300_K_per_cm3": 7.2e+20, "conduction_bottom_at": "near k = (0, 0.66, 0)", "distance_to_the_next_conduction_band_eV": 0.0, "hole_mass_mₑ": 2.8, "hole_masses_by_direction_mₑ": {"along c": 1.7, "along a": 2.5, "along b": 14}, "hole_density_of_states_mass_mₑ": 6.7, "effective_density_of_valence_states_at_300_K_per_cm3": 4.4e+20, "valence_top_at": "zone-boundary point k = (0, 1, 0)", "distance_to_the_next_valence_band_eV": 0.0}, "structure": {"cell": {"a": 3.596, "b": 11.742, "c": 11.725}, "sites": [["Ce", "8f", 0, 0.3674, 0.0572], ["Cu", "4c", 0, 0.8347, 0.25], ["Ac", "4c", 0, 0.1015, 0.25], ["N", "4a", 0, 0, 0], ["N", "4c", 0, 0.4392, 0.25], ["N", "8f", 0, 0.2631, 0.6107]], "relaxed_in": "r²SCAN", "starting_structure": "a calculated one from the Alexandria database"}, "ground_state": {"method": "r²SCAN", "program": "dft", "energy_above_hull_meV_per_atom": 0, "magnetic_order": "none"}, "notes_on_the_results": {"notes": ["The valence band comes within 0.02 eV of its top at a point near k = (0, 0.66, 0) too.", "HSE06 puts the conduction bottom at zone-boundary point k = (0, 1, 0), so the electrons' masses may differ from these.", "With spin–orbit coupling the valence top is at Γ, so the holes' masses may differ from these.", "The conduction band may be cerium's 4f, which r²SCAN misplaces."], "on_the_method": {"known_error": "We have no test on bands as narrow as its electrons', whose masses depend strongly on the functional, and whose real carriers often hop as small polarons."}}, "run_times": {"this_property": ["r²SCAN single point with band energies, 6 runs (16 atoms, 48 k-points): from 26 s (bands at 54 k-points) to 86 s (bands at 254 k-points) on 16 vCPUs (Intel Xeon), summing to 5.9 min.", "r²SCAN single point with band energies (16 atoms, 48 k-points, bands at 2 k-points): 57 s on 4 vCPUs (Intel Xeon).", "BoltzTraP2, band interpolation and Boltzmann transport (16 atoms, 22 bands, 602 irreducible k-points): 27 s on 4 vCPUs (Intel Xeon).", "Together these used 1.7 vCPU-hours."]}}